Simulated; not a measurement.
{"formula": "NbNiTe5", "space_group": "Cmcm", "property": "orbital make-up of the electronic states", "method": {"name": "r²SCAN+rVV10, with Löwdin's projections of the states", "program": "our DFT code", "known_error": "In our tests on 61 crystals, our DFT code and VASP agreed within 0.05 eV on a centre and 1 point on a share nine times in ten, but another choice of orbitals often changes a share by 10 to 60% of itself, and typically moves a centre by 0.1 eV, or by 0.3 for an early metal's d and 0.7 for a metal's p."}, "notes": ["Our DFT code projects the states on free atoms' orbitals, made orthogonal by Löwdin's method, and our own script averages over energy, so counts and shares are approximate.", "A shell's centre is the mean energy of the middle 80% of its filled states, over all its element's atoms, and its marks are the means around their 10% and 90% points. Its count includes its share of the bonds, so a formally empty shell has one too.", "Energies are from the Fermi level, and states are counted down to −12 eV, or −17 for Nb 4d, Te 5s and Te 5p. A shell may have gaps between its marks, so its centre is a mean and needn't be a level. Weight in a distant band can pull a mark far out, and the centre too.", "Densities of states are of both spins, and are converged to about 5%, except beside narrow peaks and in dips. Those at the Fermi level are averaged over about 0.1 eV, so beside a steep edge they take in its tail.", "The rest of the states lies in shells that aren't named, such as most elements' outer s, or in no orbital, as between the atoms. Most metals' empty p shells aren't projected on, so their neighbours' counts and shares take in part of that weight.", "These states are calculated without spin–orbit coupling, which would split Te 5p."], "structure": {"cell": {"a": 3.683, "b": 13.386, "c": 15.109}, "sites": [["Ni", "4a", 0, 0, 0], ["Nb", "4c", 0, 0.4891, 0.25], ["Te", "4c", 0, 0.8293, 0.25], ["Te", "8f", 0, 0.1006, 0.1441], ["Te", "8f", 0, 0.3957, 0.0743]], "relaxed_in": "r²SCAN+rVV10", "starting_structure": "a calculated one from the Materials Project"}, "values": {"filled_shells": {"Ni 3d": {"electrons_per_atom": 8.8, "centre_eV": -2.37, "lower_mark_eV": -3.9, "upper_mark_eV": -1.4}, "Nb 4d": {"electrons_per_atom": 4.3, "centre_eV": -2.7, "lower_mark_eV": null, "upper_mark_eV": -0.8}, "Te 5s": {"electrons_per_atom": 1.9, "centre_eV": -11.43, "lower_mark_eV": -12.8, "upper_mark_eV": -7.3}, "Te 5p": {"electrons_per_atom": 4.1, "centre_eV": -3.13, "lower_mark_eV": -5.6, "upper_mark_eV": -0.9}}, "states_at_the_fermi_level_per_eV_per_atom": 0.27, "mean_states_per_eV_per_atom_in_ranges_from_the_fermi_level": {"−1.5 to 0 eV": 0.63, "−0.3 to 0 eV": 0.29, "0 to 0.3 eV": 0.27, "0 to 1.5 eV": 0.44}, "shares_at_the_fermi_level_percent": {"Te 5p": 65, "Nb 4d": 15, "Ni 3d": 13, "Te 5s": 3, "the rest": 4}, "states_at_the_fermi_level_per_eV_per_atom_of_its_element": {"Ni 3d": 0.25, "Nb 4d": 0.28, "Te 5s": 0.01, "Te 5p": 0.25}}, "ground_state": {"method": "r²SCAN+rVV10", "program": "our DFT code", "energy_above_hull_meV_per_atom": 0, "magnetic_order": "none"}, "notes_on_the_results": {"notes": ["Part of Nb 4d lies far down, among the s bands, which pull its lower mark down to −7.8 eV, so that isn't given as a value.", "Within 1.5 eV of the Fermi level the density of states, per eV and atom and averaged over about 0.1 eV, is highest (1.13) at the lower end of that range. Within 1.5 eV of the Fermi level it is lowest (0.26) at +0.10 eV."]}, "run_times": {"this_property": ["Our DFT code, r²SCAN+rVV10 single point with density of states (14 atoms, 300 k-points, 1,805-point k-mesh for the density of states): 86 s on 16 vCPUs (AMD EPYC)."]}}